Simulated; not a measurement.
{"title": "The residual resistivity of TiSi (FeB type) with N on sites of Si, 6.2 for each 100 of all its sites, which is 12% of its Si sites", "composition, at.%": {"Ti": 50.0, "Si": 43.8, "N": 6.2}, "the perfect crystal": "TiSi (FeB type), Pnma (62)", "series": ["The residual resistivity of TiSi (FeB type) with N on sites of Si", "The residual resistivity of TiSi (FeB type) with defects, about 6 for each 100 of all the crystal's sites", "The residual resistivity of silicides with N on sites of Si, about 6 for each 100 of all the crystal's sites"], "method": "The Kubo–Greenwood formula, summed by our own script on the levels and velocities of plane-wave PAW DFT in VASP 6.6.1, in r²SCAN, PBEsol and LDA, all on structures that PBEsol relaxed at 520 eV on 2×2×2 k-points. Each method has one self-consistent run on each cell, on 8 other inequivalent k-points, at 400 eV, with a Gaussian smearing of 0.1 eV and the PBE PAW datasets N, Si and Ti_pv. The runs have no spin, and no moments were tried. A periodic cell conducts perfectly by itself, so each one's conductivity, as a mean over directions, was summed with an added scattering rate η of 0.1 to 0.5 eV (a Lorentzian's half width), and fitted to 1/(ρ + aη) + cη. The result is the cells' mean ρ, and the extrapolation is our own. The atoms are at rest, so it leaves out phonons, as well as grain boundaries, surfaces, spin–orbit coupling and localisation beyond the cell.", "structures found by": "Three supercells of different shapes each had 96 Ti and 96 Si sites. In each, 12 random Si atoms were replaced by N. Each cell was shaken and relaxed on the learned potential PET-MAD, and PBEsol then relaxed its atoms and its cell. The disorder is frozen in, and wasn't annealed. We didn't calculate whether the crystal would hold so much, or would hold it in this form, so a real film may instead have other defects, clusters or a second phase.", "our tests": "We compared about 680 of our results with about 3 defects for each 100 sites, in PBEsol, with the dilute limit by another method and program, which they needn't match exactly. In hosts with ample carriers, about 530 defects with no spin gave a median of 0.99 times that limit, with four fifths between 0.78 and 1.22 times, and all between 0.3 and 2.5. Another 70 weak scatterers, whose limit is under 5 µΩ·cm, gave 0.8 to 2.3 times, and 34 that were run with spin 0.2 to 1.9. In semimetals and other hosts with few carriers, 46 gave 0.1 to 3.3 times. That leaves out the cases that we call unresolved and ten whose guests lay in another place, and no larger amount was compared. The functionals share these errors, so their spread is no bound on them.", "lab check": "This method narrowly passed its lab check on crystals. r²SCAN (or PBEsol, for three with moments) was off by a factor of 1.32 on average, where our limit for passing is 1.35, against the measured residual resistivities of 21 crystals with 2 to 26% of vacancies or solutes. It gave 0.6 to 1.3 times the measured value, but 3.5 times for one nitride whose perfect crystal is unstable. It put in the right order all ten pairs that differ only in amount, and whose measured values differ by over 20%. None had interstitials or exchanged atoms, and none was of NiAl, TiN, Ru, Mo, Rh or Ir.", "doubts": ["Some of these results are doubtful; see the notes after them."], "results": {"r²SCAN": {"the residual resistivity, in µΩ·cm": 195, "the same from each cell alone, µΩ·cm": [191, 205, 188], "the same from η of 0.2 to 0.6 eV, µΩ·cm": 198, "the same for the perfect crystal, which should give zero, µΩ·cm": 35.6, "states at the Fermi level, per eV and atom": 0.43, "the perfect crystal's states there": 0.24}, "PBEsol": {"the residual resistivity, in µΩ·cm": 192, "the same from each cell alone, µΩ·cm": [189, 203, 185], "the same from η of 0.2 to 0.6 eV, µΩ·cm": 195, "the same for the perfect crystal, which should give zero, µΩ·cm": 35.9, "states at the Fermi level, per eV and atom": 0.47, "the perfect crystal's states there": 0.27}, "LDA": {"the residual resistivity, in µΩ·cm": 192, "the same from each cell alone, µΩ·cm": [189, 202, 185], "the same from η of 0.2 to 0.6 eV, µΩ·cm": 195, "the same for the perfect crystal, which should give zero, µΩ·cm": 36.3, "states at the Fermi level, per eV and atom": 0.48, "the perfect crystal's states there": 0.28}}, "the methods' range, as % of their mean": 2, "the resistivity over the number of defects for each 100 of all the sites, µΩ·cm": {"r²SCAN": 31, "PBEsol": 31, "LDA": 31}, "each element's rough share of the states at the Fermi level within the atoms' spheres, in r²SCAN, %": {"Ti": 94, "Si": 5, "N": 1}, "the relaxed cells, in PBEsol": {"density, g/cm³": 4.33, "the perfect crystal's density, g/cm³": 4.34, "swelling over the perfect crystal with as many sites, % by volume (unsure by 0.5 points or more)": -2.0, "the largest principal strain of any cell against the perfect crystal, at equal volumes, % (unsure by up to 2 points)": 2.5, "rms move of the atoms from their sites, Å": 0.28, "shortest and typical distance from an atom of the first element to the nearest of the second, Å": {"N–N": [2.86, 3.44], "N–Si": [2.76, 2.89], "N–Ti": [1.89, 1.94], "Si–Si": [2.33, 2.38], "Si–Ti": [2.42, 2.51], "Ti–Ti": [2.77, 3.02]}}, "the first cell": {"vectors, Å": [[-12.767, 0.002, -0.149], [0.002, -14.152, -0.054], [0.17, 0.056, 15.096]], "atoms, Å": [["N", -3.53, -7.95, 6.41], ["N", -2.39, -9.66, 13.49], ["N", -0.51, -4.58, 1.11], ["N", -0.44, -4.45, 6.1], ["N", -5.86, -6.01, 14.09], ["N", -0.47, -11.47, 1.01], ["N", -5.69, -13.2, 13.96], ["N", -12.1, -9.68, 13.8], ["N", -12.23, -6.02, 3.72], ["N", -6.82, -4.41, 5.98], ["N", -12.14, -6.01, 8.65], ["N", -9.99, -11.46, 6.35], ["Si", -2.74, -9.55, 4.18], ["Si", -3.23, -8.19, 0.65], ["Si", -0.22, -7.97, 1.66], ["Si", -6.0, -9.7, 3.19], ["Si", -2.81, -9.64, 9.18], ["Si", -0.15, -7.95, 6.64], ["Si", -6.04, -9.68, 8.15], ["Si", -3.39, -7.92, 10.72], ["Si", -0.16, -7.97, 11.72], ["Si", -5.99, -9.68, 13.23], ["Si", -2.89, -6.28, 4.17], ["Si", -3.51, -4.44, 0.57], ["Si", -6.04, -6.18, 3.18], ["Si", -2.8, -6.15, 9.22], ["Si", -3.44, -4.47, 5.63], ["Si", -6.07, -6.02, 8.15], ["Si", -2.65, -6.29, 14.3], ["Si", -3.36, -4.39, 10.76], ["Si", -0.17, -4.4, 11.81], ["Si", -2.76, -2.71, 4.16], ["Si", -3.3, -0.87, 0.74], ["Si", -0.24, -0.84, 1.8], ["Si", -6.05, -2.65, 3.13], ["Si", -2.7, -2.67, 9.23], ["Si", -3.39, -1.0, 5.7], ["Si", -0.17, -0.86, 6.81], ["Si", -6.01, -2.73, 8.15], ["Si", -2.92, -2.58, 14.2], ["Si", -3.41, -0.85, 10.78], ["Si", -0.17, -0.84, 11.86], ["Si", -5.93, -2.6, 13.22], ["Si", -2.79, -13.25, 4.18], ["Si", -3.42, -11.3, 0.51], ["Si", -6.01, -13.25, 3.17], ["Si", -2.83, -13.26, 9.2], ["Si", -3.41, -11.42, 5.62], ["Si", -0.35, -11.44, 6.82], ["Si", -6.06, -13.23, 8.06], ["Si", -2.6, -13.13, 14.3], ["Si", -3.43, -11.47, 10.66], ["Si", -0.14, -11.4, 11.73], ["Si", -9.27, -9.66, 4.16], ["Si", -10.03, -7.99, 0.67], ["Si", -6.68, -7.94, 1.72], ["Si", -12.34, -9.7, 3.16], ["Si", -9.23, -9.63, 9.16], ["Si", -9.86, -7.88, 5.74], ["Si", -6.74, -7.9, 6.78], ["Si", -12.45, -9.64, 8.04], ["Si", -8.91, -9.64, 14.27], ["Si", -9.78, -7.92, 10.73], ["Si", -6.46, -7.82, 11.84], ["Si", -9.23, -6.16, 4.27], ["Si", -9.87, -4.43, 0.63], ["Si", -6.66, -4.44, 1.66], ["Si", -9.09, -6.15, 9.24], ["Si", -9.89, -4.39, 5.7], ["Si", -9.25, -6.21, 14.26], ["Si", -9.73, -4.37, 10.71], ["Si", -6.52, -4.47, 11.81], ["Si", -12.42, -6.23, 13.14], ["Si", -9.34, -2.67, 4.16], ["Si", -10.01, -0.87, 0.59], ["Si", -6.63, -0.85, 1.71], ["Si", -12.43, -2.68, 3.09], ["Si", -9.18, -2.65, 9.16], ["Si", -9.77, -0.89, 5.68], ["Si", -6.66, -0.88, 6.72], ["Si", -12.38, -2.67, 8.13], ["Si", -9.07, -2.59, 14.27], ["Si", -9.75, -0.86, 10.67], ["Si", -6.53, -0.75, 11.78], ["Si", -12.33, -2.63, 13.14], ["Si", -9.22, -13.2, 4.16], ["Si", -9.76, -11.48, 0.56], ["Si", -6.63, -11.49, 1.68], ["Si", -12.39, -13.15, 3.11], ["Si", -9.2, -13.21, 9.17], ["Si", -6.51, -11.4, 6.59], ["Si", -12.43, -13.24, 8.08], ["Si", -9.21, -13.18, 14.16], ["Si", -9.79, -11.42, 10.7], ["Si", -6.51, -11.56, 11.77], ["Si", -12.39, -13.15, 13.11], ["Ti", -1.72, -10.0, 1.82], ["Ti", -4.24, -7.95, 2.96], ["Ti", -0.82, -7.66, 4.16], ["Ti", -5.3, -9.68, 0.56], ["Ti", -2.14, -9.48, 6.73], ["Ti", -4.32, -7.87, 8.15], ["Ti", -0.84, -7.67, 9.21], ["Ti", -4.96, -9.35, 5.64], ["Ti", -1.94, -9.72, 11.66], ["Ti", -3.88, -8.25, 13.24], ["Ti", -0.92, -8.32, 14.23], ["Ti", -5.22, -9.69, 10.58], ["Ti", -1.88, -6.03, 1.67], ["Ti", -4.23, -4.42, 3.01], ["Ti", -0.93, -4.61, 4.23], ["Ti", -5.13, -6.31, 0.64], ["Ti", -2.19, -6.42, 6.68], ["Ti", -4.13, -4.4, 8.11], ["Ti", -0.79, -4.63, 9.31], ["Ti", -5.37, -6.03, 5.65], ["Ti", -1.96, -6.2, 11.85], ["Ti", -4.41, -4.75, 13.25], ["Ti", -1.05, -4.35, 14.33], ["Ti", -5.17, -6.14, 10.53], ["Ti", -1.86, -2.9, 1.71], ["Ti", -4.22, -0.9, 3.12], ["Ti", -1.01, -0.87, 4.39], ["Ti", -5.26, -2.61, 0.58], ["Ti", -1.75, -2.95, 6.75], ["Ti", -4.24, -0.9, 8.13], ["Ti", -0.99, -0.86, 9.44], ["Ti", -5.39, -2.88, 5.62], ["Ti", -1.95, -2.61, 11.85], ["Ti", -4.36, -0.5, 13.28], ["Ti", -0.94, -0.89, 14.42], ["Ti", -5.18, -2.63, 10.6], ["Ti", -1.8, -12.94, 1.72], ["Ti", -4.17, -11.44, 3.03], ["Ti", -1.0, -11.43, 4.42], ["Ti", -5.1, -13.22, 0.64], ["Ti", -2.04, -13.29, 6.79], ["Ti", -4.23, -11.46, 8.07], ["Ti", -1.07, -11.46, 9.34], ["Ti", -5.16, -13.3, 5.54], ["Ti", -1.97, -13.2, 11.81], ["Ti", -4.21, -11.49, 13.18], ["Ti", -0.96, -11.08, 14.19], ["Ti", -5.21, -13.24, 10.43], ["Ti", -8.42, -9.69, 1.76], ["Ti", -10.83, -7.68, 3.14], ["Ti", -7.44, -7.93, 4.33], ["Ti", -11.78, -10.02, 0.59], ["Ti", -8.57, -9.92, 6.68], ["Ti", -10.8, -7.67, 8.13], ["Ti", -7.37, -7.93, 9.39], ["Ti", -11.37, -9.97, 5.6], ["Ti", -8.3, -9.68, 11.78], ["Ti", -10.79, -8.19, 13.19], ["Ti", -7.14, -7.61, 14.34], ["Ti", -11.58, -9.66, 10.4], ["Ti", -8.54, -6.22, 1.81], ["Ti", -10.82, -4.6, 3.11], ["Ti", -7.51, -4.4, 4.19], ["Ti", -11.87, -5.97, 0.47], ["Ti", -8.22, -5.89, 6.77], ["Ti", -10.7, -4.54, 8.2], ["Ti", -7.36, -4.35, 9.46], ["Ti", -11.83, -5.91, 5.7], ["Ti", -8.37, -6.17, 11.84], ["Ti", -10.57, -4.4, 13.11], ["Ti", -7.25, -4.56, 14.31], ["Ti", -11.5, -6.14, 10.58], ["Ti", -8.46, -2.62, 1.75], ["Ti", -10.66, -0.84, 3.06], ["Ti", -7.47, -0.9, 4.28], ["Ti", -11.83, -2.89, 0.56], ["Ti", -8.19, -2.88, 6.72], ["Ti", -10.61, -0.86, 8.09], ["Ti", -7.38, -0.87, 9.33], ["Ti", -11.73, -2.77, 5.59], ["Ti", -8.3, -2.6, 11.81], ["Ti", -10.58, -0.84, 13.09], ["Ti", -7.18, -0.59, 14.32], ["Ti", -11.54, -2.62, 10.55], ["Ti", -8.45, -13.29, 1.71], ["Ti", -10.53, -11.45, 2.97], ["Ti", -7.42, -11.45, 4.22], ["Ti", -11.83, -12.97, 0.51], ["Ti", -8.54, -12.97, 6.67], ["Ti", -10.7, -11.43, 8.15], ["Ti", -7.41, -11.44, 9.31], ["Ti", -11.38, -13.02, 5.61], ["Ti", -8.4, -13.22, 11.74], ["Ti", -10.73, -11.2, 13.12], ["Ti", -7.13, -11.73, 14.29], ["Ti", -11.57, -13.24, 10.5]]}, "notes_on_the_results": {"doubts": ["The perfect crystal should give zero, but gives 36 µΩ·cm in r²SCAN, 36 µΩ·cm in PBEsol and 36 µΩ·cm in LDA, as the fit can take low transitions between a crystal's own bands for scattering. But these cells' spectrum in PBEsol is flat on average up to 0.3 eV, and each method's value is within 10% of what its lowest 0.05 eV gives with no fit, so the fit probably doesn't err so here.", "The perfect crystal has few or slow carriers, which so few k-points sample poorly, so with few or weak defects the value may be off severalfold.", "In the relaxation up to 13 of a cell's atoms on sites moved by over 0.6 Å, so many of its defects may have changed their form, and the name says only how they began."]}, "run_times": ["relaxations with the learned potential PET-MAD, and not DFT, 4 runs (192 atoms): 41 to 96 s each on 4 vCPUs (AMD EPYC).", "PBEsol relaxation, in VASP, 4 runs (192 atoms): 1,338 to 4,877 s each on 32 vCPUs (AMD EPYC).", "r²SCAN single point with optical matrix elements, in VASP, 6 runs (192 atoms): 2,286 to 6,203 s each on 32 vCPUs (AMD EPYC, Intel Xeon).", "PBEsol single point with optical matrix elements, in VASP, 6 runs (192 atoms): 1,099 to 2,434 s each on 32 vCPUs (AMD EPYC).", "LDA single point with optical matrix elements, in VASP, 6 runs (192 atoms): 1,173 to 4,622 s each on 32 vCPUs (AMD EPYC, Intel Xeon)."]}